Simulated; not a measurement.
{"formula": "KFeP", "space_group": "P4/nmm", "property": "relaxed structure and formation energy", "method": {"name": "r²SCAN+rVV10", "program": "dft", "known_error": "On layered crystals in our tests, it missed measured formation enthalpies by 0.08 eV per atom and volumes by 1.9% on average. Its competing phases and elements may have used any of our builds. Put on one zero, their energies agreed within 0.13 meV per atom in nine of ten, but about one magnetic run in fifty ended in another state."}, "notes": ["A learned potential took the relaxation's first steps, and DFT finished it. No distortion of lower symmetry was looked for, except any that an order of spins or orbitals brings, so the crystal may be unstable against one.", "The hull is built from a list of measured and predicted phases of these elements, in the same method. Most of those were relaxed by a learned potential and then loosely by DFT, which in a few left the potential's cell as it was.", "In our tests the cohesive energies of 22 transition metals missed by 0.4 eV per atom on average, and a compound carries its elements' errors in proportion.", "The states at the Fermi level are averaged over about 0.1 eV.", "The formation energy is relative to bcc K, ferromagnetic bcc Fe and black P (measured enthalpies usually start from red P or else from white P, which lies higher).", "Our list of phases has no other structure of this formula, so none was compared.", "r²SCAN puts the magnetic metals Cr, Fe and Co too low in energy beside many of their compounds, so one that has been made can seem unstable, most of all where that element is among its competing phases. In our tests, the formation energies of CoSb, Co₂P, Zr₂Co, HfCo₂, FeGe, FeSi and Cr₃Si lay about 0.1 to 0.2 eV per atom above measured ones, but those of Pt's alloys with Cr or Fe (CrPt₃, FePt, FePt₃ and Fe₃Pt) lay about as far below.", "In square sheets of Fe in tetrahedra, r²SCAN gives moments that are too large, and often a gap. Real crystals with such sheets are mostly metals, with smaller moments or, as in FeSe and LiFeAs, no magnetic order.", "r²SCAN+rVV10 can give a metal moments that are too large, or that the real one lacks, and can choose the wrong order."], "caution": "Some of these results are doubtful; see the notes after them.", "structure": {"origin_choice": 2, "cell": {"a": 3.837, "c": 10.659}, "sites": [["K", "2c", 0.25, 0.25, 0.2884], ["Fe", "2a", 0.75, 0.25, 0], ["P", "2c", 0.25, 0.25, 0.8798]], "relaxed_in": "r²SCAN+rVV10", "before_relaxation": {"source": "a calculated one, made by putting other elements into a structure from the Materials Project or the Crystallography Open Database and relaxing it with the learned potential PET-OMat", "space_group": "P4/nmm", "origin_choice": 2, "cell": {"a": 3.816, "c": 10.849}, "sites": [["K", "2c", 0.25, 0.25, 0.2755], ["Fe", "2a", 0.75, 0.25, 0], ["P", "2c", 0.25, 0.25, 0.8988]]}}, "values": {"formation_energy_eV_per_atom": -0.435, "energy_above_hull_meV_per_atom": 0, "cohesive_energy_eV_per_atom": 3.57, "band_gap_eV": 0.0, "states_at_fermi_level_per_eV_per_atom": 0.56, "unenhanced_sommerfeld_coefficient_mJ_per_K2_per_mol_of_atoms": 1.31, "density_g_per_cm3": 2.66, "volume_Å3_per_atom": 26.16, "magnetic_order": "antiferromagnetic", "kind_of_order_is_decided_in_this_method": true, "net_moment_μB_per_formula_unit": 0.0, "dimensions_of_bonding": 2, "is_polar": false, "nearest_neighbours_Å": {"Fe–P": 2.31, "K–P": 3.25}, "neighbours": {"K": "4 P at 3.25 Å [KP₄, all to one side, with angles of 72 and 113°]", "Fe": "4 P at 2.31 Å and 4 Fe at 2.71 Å [FeP₄ tetrahedron]", "P": "4 Fe at 2.31 Å and 4 K at 3.25 Å [PFe₄K₄ square antiprism]"}, "shortest_distances_of_other_pairs_Å": {"K–Fe": 3.62, "K–K": 3.84}, "lowest_mixture_of_other_formulas": [{"formula": "KFe2P2", "space_group": "I4/mmm", "share_of_atoms": 0.667, "formation_energy_eV_per_atom": -0.472, "structure_is_from": "the Materials Project"}, {"formula": "K3P", "space_group": "P6_3/mmc", "share_of_atoms": 0.267, "formation_energy_eV_per_atom": -0.36, "structure_is_from": "the Materials Project"}, {"formula": "Fe", "share_of_atoms": 0.067}], "energy_above_that_mixture_meV_per_atom": -25}, "notes_on_the_results": {"notes": ["Through its 4 P, Fe shares edges with 4 Fe, and corners with 4 Fe (Fe–P–Fe 113°). That count leaves out K.", "The strongest bonds, judged by their lengths, form layers, and the shortest contact between those is K–K at 5.26 Å.", "In its magnetic order, a distortion strains the crystal by up to 1.6% and shifts atoms by up to 0.03 Å, which is averaged out in the structure that is given."]}, "run_times": {"relaxation_and_ground_state": ["r²SCAN+rVV10 single point, 30 runs: from 7 s (6 atoms, 256 k-points, light settings) to 70 s (12 atoms, 128 k-points, spin-polarised, light settings) on 4 vCPUs, summing to 12 min.", "r²SCAN+rVV10 relaxation, 4 runs (6 atoms): from 12 s (588 k-points, 5 steps) to 64 s (256 k-points, spin-polarised, 15 steps) on 4 vCPUs, summing to 2.6 min.", "r²SCAN+rVV10 relaxation, 4 runs (spin-polarised): from 12 s (6 atoms, 588 k-points, 5 steps) to 37 s (24 atoms, 64 k-points, 9 steps) on 16 vCPUs (AMD EPYC), summing to 1.7 min.", "r²SCAN+rVV10 relaxation, 4 runs (12 atoms, spin-polarised): from 3 s (320 k-points, 2 steps) to 6 s (147 k-points, 9 steps) on one H100 GPU, summing to 19 s.", "r²SCAN+rVV10 single point, 2 runs (6 atoms, spin-polarised, light settings): 29 s (200 k-points) and 30 s (256 k-points) on 4 vCPUs (Intel Xeon 6975P-C).", "r²SCAN+rVV10 single point with band energies (24 atoms, 168 k-points, bands at 91 k-points, spin-polarised): 60 s on 16 vCPUs (AMD EPYC).", "Together these used 1.8 vCPU-hours and 19 s of an H100."]}}